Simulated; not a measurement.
{"formula": "Rb3KRu2O8", "space_group": "P-3m1", "property": "refractive index and optical absorption", "method": {"name": "r²SCAN by independent particles, moved to HSE06's gap, without excitons, local fields, phonons or spin–orbit coupling", "program": "dft", "known_error": "We have no test on magnets, and in our tests on 54 other crystals with direct gaps over 1.2 eV, it missed the refractive index measured below the gap by 3% on average."}, "notes": ["In a magnet one shift for all transitions is crude, and those within an ion's own shell, which colour many such crystals, are missing.", "The onsets share the error of HSE06's gap. In our one test on a magnet of a 4d or 5d metal HSE06's gap was about 2 eV wider than the measured one, and in 44 magnetic insulators of 3d metals it missed by 0.7 eV on average.", "The remaining notes are on the crystal's structure and ground state.", "r²SCAN can choose the wrong magnetic order, or give one to a crystal that really has none."], "caution": "Some of these results are doubtful; see the notes after them.", "values": {"refractive_index_at_long_wavelengths": 1.84, "electronic_permittivity": 3.38, "refractive_index_at_589_nm": 1.91, "refractive_index_at_589_nm_by_polarisation": {"across c": 1.89, "along c": 1.95}, "birefringence_at_long_wavelengths": 0.067, "birefringence_at_589_nm": 0.069, "abbe_number": null, "onset_of_direct_absorption_at_1_per_μm_eV": 2.68, "onset_above_band_gap_eV": 0.06, "onset_of_direct_absorption_at_10_per_μm_eV": 2.84, "direct_absorption_at_589_nm_per_μm": 0, "efficiency_of_an_ideal_solar_cell_0.5_μm_thick_by_direct_absorption_percent": 5.9}, "structure": {"cell": {"a": 6.249, "c": 8.082}, "sites": [["Rb", "1a", 0, 0, 0], ["Rb", "2d", "1/3", "2/3", 0.3466], ["K", "1b", 0, 0, 0.5], ["Ru", "2d", "1/3", "2/3", 0.7971], ["O", "2d", "1/3", "2/3", 0.0129], ["O", "6i", 0.1823, 0.8177, 0.7102]], "relaxed_in": "r²SCAN", "starting_structure": "a calculated one from the Alexandria database"}, "ground_state": {"method": "r²SCAN", "program": "dft", "energy_above_hull_meV_per_atom": 8, "magnetic_order": "antiferromagnetic"}, "notes_on_the_results": {"notes": ["Every transition is moved up by 1.33 eV, which makes the least direct gap 2.68 eV, as in HSE06. The band gap in HSE06 is 2.63 eV, and without phonons nothing is absorbed between the two.", "The transition across r²SCAN's least direct gap is forbidden or nearly so: its Kane energy 2|p|²/m is under 0.01 eV. The first transition at that point whose mean Kane energy is 1 eV or more lies 2.41 eV higher.", "The polarisations' onsets lie close together: their spread, from where one reaches 1 per μm to where all do, is 0.05 eV.", "Up to 10 eV, the mean ε₂, smoothed by 0.1 eV, has 6 peaks, of which the lowest in energy and the most prominent are 0.68 at 2.8 eV, 5.0 at 5.0 eV, 5.0 at 6.5 eV and 4.8 at 7.3 eV.", "The mean index rises by 0.0906 from 656 to 486 nm, for an Abbe number of 10.1, which doesn't count, since the crystal absorbs at or near those wavelengths.", "Sunlight (AM1.5G) offers 4.7 mA/cm² above the band gap of 2.63 eV, of which a film 500 nm thick on a mirror, with no reflection at its front, absorbs 2.8 by direct transitions. With only the radiative loss of a perfect absorber with that gap, a film's efficiency would be 5.9%.", "The order of its spins splits polarisations that the given structure makes alike, so the spread of the onsets is unsure, and the birefringence may owe something to that order.", "The remaining notes are on the crystal's structure and ground state.", "Without a U, the gap in r²SCAN of a compound with moments on an open d shell can be several times too narrow.", "The ground state leaves out spin–orbit coupling, which is strong on Ru, and can change or remove the moments, and with them the order and any gap."]}, "run_times": {"this_property": ["HSE06 single point with band energies (28 atoms, 16 k-points, bands at 8 k-points, spin-polarised): 4.6 min on 16 vCPUs (Intel Xeon).", "r²SCAN single point with independent-particle optics (28 atoms, 72 k-points, 242 bands, k·p interpolation between the k-points, spin-polarised): 2.1 min on 16 vCPUs (Intel Xeon).", "r²SCAN single point with independent-particle optics (28 atoms, 72 k-points, 1 k-point for the optics, 59 empty bands, spin-polarised): 56 s on 16 vCPUs (Intel Xeon).", "Together these used 2.0 vCPU-hours."]}}